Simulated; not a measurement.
{"molecule": "CF3CO", "what": "The cross section and rate for the ionisation of trifluoroacetyl radical by electrons, with its polarisability, in the gas", "formula": "C2F3O", "smiles": "FC(F)(F)[C]=O", "about": "Each species is calculated as one molecule in vacuum, in its lowest form found. Molecules are chosen to fill series, and some have never been made.", "series": ["The ions of the acyl radicals XCO, in the gas"], "method": {"structure": "The lowest form found of the neutral, a doublet, from starts that the learned potential OrbMol-v2 proposed. It was relaxed in ωB97X-D3(BJ), in PySCF.", "cross_section": "The binary-encounter-Bethe (BEB) model of Kim and Rudd (Phys. Rev. A 50, 3954), a formula with no fitted constant, on the binding and kinetic energies of Hartree–Fock orbitals from PySCF 2.15.1. Those are in def2-TZVP. The level with the largest share (99%) of the orbital that ωB97X-D3(BJ)'s ion lacks is moved to ωB97M-V's vertical ionisation energy, as is any that lies above that, and the others keep Hartree–Fock's energies, which are often too deep. The rates depend strongly on those levels, so they're rougher than the peak. It's the total over all the ions that a collision gives, but leaves out excitation followed by autoionisation. Orbitals of like energies are listed together.", "on_G₀W₀'s_levels": "The same sum, on ωB97X-D3(BJ)'s orbitals in that basis, with their binding energies from PySCF's G₀W₀ (density-fitted, by analytic continuation), and with no level moved. Each estimates a band of the photoelectron spectrum, without spin–orbit coupling, though beyond about 20 eV a real band often breaks up into satellites. Levels that DFT puts deeper than 40 eV only keep DFT's energies, and are marked so. A level's make-up is Löwdin's, in the free atoms' orbitals. Each spin has levels of its own, which only roughly stand for the ion's multiplets.", "dipole_and_polarisability": "ωB97M-V without its VV10 term, in PySCF, with all electrons in x2c-TZVPPall and diffuse functions. The polarisability is the electronic part alone, from the dipole in small static fields."}, "checks_against_measurements": ["On 13 measured peak cross sections of main-group molecules (etchants, CO2 and halides of Si, Ga, Ge and Sn), BEB on Hartree–Fock's levels is off by a mean of 1.54 Å² (20.6%), and it misses the limits that were set beforehand (20% in values, 50% in their differences, and 85% of those with the right sign). Its mean signed error is -9.8%, and its largest is 3.71 Å². Its differences between related molecules are 38% off, and 10 of the 11 that are clearly not zero have the right sign. On those 13, BEB on G₀W₀'s levels is off by 22.7%, and misses the limits too. On 7 more (alcohols, oxides of nitrogen and C2H2), which are too few to judge, the two are off by 12.5% and 20.6%, or 16.1% and 19.5% with a rough value for SiMe4.", "The rates, and the cross sections away from the peak, aren't checked.", "On 240 measured photoelectron bands up to 20 eV, of 50 small closed-shell molecules with no metal (matched in order), G₀W₀ is off by a mean of 0.24 eV (1.6%) and at most 1.0 eV, which passes the limit of 3% that was set beforehand. On 58 measured first bands of closed shells, many with heavy atoms, G₀W₀ is off by a mean of 0.15 eV (1.3%) and at most 0.5 eV, which passes the limit of 3% that was set beforehand. Radicals' aren't checked.", "On 16 measured polarisabilities (of hydrides, halides, three metallocenes and OsO4), ωB97M-V is off by a mean of 0.31 Å³ (3.6%), which passes the limit of 6% that was set beforehand, as do its trends. It had no case like this one, so this counts as unchecked."], "vertical_ionisation_energy_eV": {"ωB97M-V": 10.0, "PBE0-D3(BJ)": 10.17, "r²SCAN-D4": 10.02, "B2GP-PLYP-D3(BJ)": 9.97, "CCSD(T)": 9.86}, "Hartree–Fock_orbitals_[binding_eV,kinetic_eV,electrons]": [[11.8, 59.9, 1, "moved to the ionisation energy"], [15.3, 56.2, 1], [16.7, 53.0, 2], [17.5, 72.4, 1], [18.0, 72.1, 1], [18.5, 94.8, 2], [18.7, 80.9, 1], [19.0, 90.5, 3], [19.2, 76.2, 1], [20.2, 84.0, 4], [20.7, 74.5, 1], [21.6, 71.0, 1], [23.4, 75.7, 4], [24.4, 62.8, 1], [25.0, 66.7, 1], [27.9, 72.7, 1], [28.7, 67.9, 1], [40.6, 75.9, 2], [45.4, 105.0, 4], [48.0, 91.2, 2], [312.1, 436.3, 4], [561.9, 794.5, 2], [717.6, 1013.4, 6]], "BEB_cross_section_Å²": {"10 eV": 2.3e-06, "12 eV": 0.0889, "15 eV": 0.218, "20 eV": 0.666, "30 eV": 2.54, "50 eV": 4.94, "70 eV": 6.04, "100 eV": 6.6, "200 eV": 6.15, "500 eV": 4.11, "1000 eV": 2.63}, "its_peak": {"eV": 118, "Å²": 6.65}, "BEB_rate_coefficient_for_Maxwellian_electrons_m³_per_s": {"kT = 2 eV": {"value": 4.3e-17, "with_the_methods'_highest_and_lowest_ionisation_energies": [3.9e-17, 4.7e-17]}, "kT = 3 eV": {"value": 3.8e-16, "with_the_methods'_highest_and_lowest_ionisation_energies": [3.6e-16, 4e-16]}, "kT = 5 eV": {"value": 3.3e-15, "with_the_methods'_highest_and_lowest_ionisation_energies": [3.2e-15, 3.3e-15]}, "kT = 10 eV": {"value": 2.5e-14, "with_the_methods'_highest_and_lowest_ionisation_energies": [2.5e-14, 2.5e-14]}}, "on_G₀W₀'s_levels": {"G₀W₀_levels_[binding_eV,kinetic_eV,electrons,make-up]": [[10.2, 60.3, 1, "39% C 2p, 33% O 2p"], [14.7, 63.9, 1, "46% O 2p, 20% F 2p"], [15.9, 77.0, 2, "55% F 2p"], [16.0, 69.6, 1, "48% O 2p, 35% F 2p"], [16.2, 74.7, 1, "48% F 2p, 38% O 2p"], [16.2, 96.6, 2, "100% F 2p"], [16.7, 86.5, 2, "84% F 2p"], [17.0, 75.1, 3, "58% F 2p, 26% O 2p"], [17.8, 82.9, 4, "92% F 2p"], [18.6, 73.8, 1, "59% O 2p"], [19.1, 71.6, 1, "56% O 2p"], [21.3, 77.5, 4, "73% F 2p"], [22.2, 65.8, 2, "48% F 2p, 31% C 2p"], [25.2, 71.6, 2, "32% F 2p, 25% C 2s"], [35.1, 77.3, 2, "57% O 2s"], [39.2, 105.3, 4, "81% F 2s"], [40.5, 89.5, 2, "68% F 2s, 22% C 2s", "DFT's"], [285.4, 435.7, 4, "100% C 1s", "DFT's"], [525.4, 793.8, 2, "100% O 1s", "DFT's"], [675.6, 1012.8, 6, "100% F 1s", "DFT's"]], "BEB_cross_section_Å²": {"12 eV": 0.0771, "15 eV": 0.206, "20 eV": 1.02, "30 eV": 3.31, "50 eV": 6.0, "70 eV": 7.16, "100 eV": 7.7, "200 eV": 7.06, "500 eV": 4.66, "1000 eV": 2.97}, "its_peak": {"eV": 112, "Å²": 7.73}, "BEB_rate_coefficient_for_Maxwellian_electrons_m³_per_s": {"kT = 2 eV": 4.4e-17, "kT = 3 eV": 4.6e-16, "kT = 5 eV": 4.2e-15, "kT = 10 eV": 3.2e-14}, "agreement": "Its first level, at 10.18 eV, is 2% above ωB97M-V's vertical ionisation energy. Its peak is 16% above that on Hartree–Fock's levels, and its rate at kT = 3 eV is 19% above theirs."}, "in_ωB97M-V": {"dipole_moment_D": 0.38, "mean_polarisability_Å³": 4.64}, "atoms_in_ωB97X-D3(BJ)_Å": "F 0.000 0.000 0.000; C 0.325 -1.106 0.667; F 0.177 -0.881 1.971; F -0.490 -2.095 0.305; C 1.795 -1.506 0.291; O 2.674 -1.618 1.051", "run_times": ["ωB97X-D3(BJ) relaxations of a neutral species, with its vibrations, and its single points in four functionals and with spin–orbit coupling, and its ions at that structure, its Hartree–Fock orbitals and its dipole in small fields, in PySCF (6 atoms): 425 s on 4 vCPUs (AMD EPYC).", "ωB97X-D3(BJ) single points of a neutral and its cation, with the neutral's Hartree–Fock orbitals and G0W0 levels, in PySCF (6 atoms): 37 s on 4 vCPUs (AMD EPYC)."]}